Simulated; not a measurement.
{"formula": "(NH3OH)2TiF6·2H2O", "space_group": "P2_1/c", "property": "band gap", "method": {"name": "HSE06, without phonons or spin–orbit coupling, but for the values that name the coupling", "program": "dft", "known_error": "In our tests on crystals of molecules or rare-gas atoms, HSE06's gap was 2 to 4.6 eV narrower than our G₀W₀'s and 3.8 narrower than one measured band gap, though 0.3 above one edge of absorption."}, "notes": ["Coordinates of k are in the reciprocal axes of the conventional cell."], "structure": {"cell": {"a": 6.011, "b": 9.954, "c": 7.389, "beta": 110.94}, "sites": [["N", "4e", 0.3938, 0.202, 0.7882], ["H", "4e", 0.1438, 0.6257, 0.1665], ["H", "4e", 0.163, 0.6225, 0.9579], ["H", "4e", 0.2332, 0.2438, 0.778], ["H", "4e", 0.3308, 0.0536, 0.6085], ["H", "4e", 0.4382, 0.1268, 0.8908], ["H", "4e", 0.5261, 0.224, 0.3267], ["Ti", "2a", 0, 0, 0], ["O", "4e", 0.2488, 0.6041, 0.0955], ["O", "4e", 0.3751, 0.1505, 0.6059], ["F", "4e", -0.0286, 0.1452, 0.1533], ["F", "4e", 0.0543, 0.6141, 0.7116], ["F", "4e", 0.3265, 0.0341, 0.0743]], "relaxed_in": "r²SCAN+U+rVV10 (U = 1.4 eV on Ti)", "starting_structure": "a measured one from the Crystallography Open Database"}, "values": {"band_gap_eV": 5.87, "gap_type": "direct", "valence_top_at": "zone-boundary point k = (0.5, 0, 0)", "conduction_bottom_at": "zone-boundary point k = (0.5, 0, 0)", "least_direct_gap_eV": 5.87, "band_gap_with_spin_orbit_eV": 5.86}, "ground_state": {"method": "r²SCAN+U+rVV10", "program": "dft", "energy_above_hull_meV_per_atom": 126, "band_gap_eV": 4.43, "magnetic_order": "none"}, "notes_on_the_results": {"notes": ["The conduction bands are as low at Γ, to within 0.01 eV.", "The gap with spin–orbit coupling is HSE06's, less the 0.01 eV that the coupling takes from the gap in r²SCAN on this structure.", "The remaining notes are on the crystal's structure and ground state.", "Its volume ends 5% smaller than in the measured structure from which it began. The calculation leaves out thermal and zero-point expansion."]}, "run_times": {"this_property": ["HSE06 single point with band energies (50 atoms, 12 k-points, bands at 1 k-point): 1.8 min on 16 vCPUs (AMD EPYC).", "r²SCAN single point (50 atoms, 24 k-points): 19 s on 4 vCPUs (Intel Xeon).", "r²SCAN single point (50 atoms, 108 k-points): 22 s on 16 vCPUs (AMD EPYC).", "r²SCAN single point with band energies, 3 runs (50 atoms, 24 k-points): from 11 s (bands at 10 k-points) to 31 s (bands at 86 k-points) on 16 vCPUs (AMD EPYC), summing to 59 s.", "r²SCAN+SOC single point with band energies (50 atoms, 24 k-points, with a search for the band edges): 15 min on 16 vCPUs (Intel Xeon).", "Together these used 4.9 vCPU-hours.", "Of these, the runs added for a hybrid functional used 29 vCPU-minutes.", "Of these, the runs added for a study of the band edges with spin–orbit coupling used 4.5 vCPU-hours."]}}